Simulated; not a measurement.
{"formula": "Sr16Cu8O23", "space_group": "P-1", "property": "relaxed structure and formation energy", "method": {"name": "r²SCAN+U (U = 3 eV on Cu)", "program": "dft", "known_error": "On oxides, oxysalts and halides of mono- and divalent Cu in our tests, each left out of the fit of its elements' energies, it missed measured formation enthalpies by 0.02 eV per atom on average. Its competing phases and elements may have used one too. Put on one zero, their energies agreed within 0.13 meV per atom in nine of ten, but about one magnetic run in fifty ended in another state."}, "notes": ["A learned potential took the relaxation's first steps, and DFT finished it. No distortion of lower symmetry was looked for, except any that an order of spins or orbitals brings, so the crystal may be unstable against one.", "The hull is built from a list of measured and predicted phases of these elements, in the same method. Most of those were relaxed by a learned potential and then loosely by DFT, which in a few left the potential's cell as it was.", "The energies of the metals with a U, and of O₂, F₂ and Cl₂, each have a shift that is fitted to measured formation enthalpies.", "A label such as Sr1 counts that element's sites, in the structure's order.", "The formation energy is relative to fcc Sr (ferromagnetic in r²SCAN, unlike the real metal; the moments lower it by about 8 meV per atom), Cu's fitted energy and O₂'s fitted energy.", "Our list of phases has no other structure of this formula, so none was compared.", "The relaxed crystal is itself among the listed phases, one from the Materials Project.", "In our tests on ten oxides and oxychlorides of divalent Cu, the gap in r²SCAN with a U missed measured ones by 0.4 eV on average, and was from 1.0 too narrow to 0.4 too wide.", "r²SCAN+U can choose the wrong magnetic order, or give one to a crystal that really has none."], "caution": "Some of these results are doubtful; see the notes after them.", "values": {"formation_energy_eV_per_atom": -2.369, "energy_above_hull_meV_per_atom": 13, "band_gap_eV": 1.41, "density_g_per_cm3": 5.43, "volume_Å3_per_atom": 14.82, "magnetic_order": "antiferromagnetic", "kind_of_order_is_decided_in_this_method": true, "net_moment_μB_per_formula_unit": 0.0, "dimensions_of_bonding": 3, "is_polar": false, "nearest_neighbours_Å": {"Cu–O": 1.9, "Sr–O": 2.46}, "neighbours": {"Sr1, Sr2, Sr5, Sr7 and Sr8": "7 O at 2.47 to 2.75 Å", "Sr3": "7 O at 2.53 to 2.75 Å", "Sr4 and Sr6": "6 O at 2.46 to 2.61 Å", "Cu1, Cu2 and Cu4": "4 O at 1.90 to 1.99 Å [CuO₄ square]", "Cu3": "3 O (2 at 1.90 and 1 at 2.14 Å, the nearest two 175° apart) [CuO₃, flat, with angles of 92, 93 and 175°]", "O1, O7 and O10": "2 Cu at 1.95 to 1.96 Å (179 to 180° apart) and 4 Sr at 2.54 to 2.59 Å", "O2, O3, O5, O6, O8, O9, O11 and O12": "1 Cu at 1.90 to 1.99 Å and 5 Sr at 2.46 to 2.75 Å", "O4": "2 Cu at 1.90 and 2.14 Å (179° apart) and 4 Sr at 2.52 to 2.55 Å"}, "shortest_distances_of_other_pairs_Å": {"Sr–Cu": 3.19, "Sr–Sr": 3.46, "Cu–Cu": 3.47}, "lowest_mixture_of_other_formulas": [{"formula": "Sr2CuO3", "space_group": "Immm", "share_of_atoms": 0.894, "formation_energy_eV_per_atom": -2.375, "structure_is_from": "the Materials Project"}, {"formula": "SrO", "space_group": "Fm-3m", "share_of_atoms": 0.085, "formation_energy_eV_per_atom": -3.05, "structure_is_from": "the Materials Project"}, {"formula": "Cu", "share_of_atoms": 0.021}], "energy_above_that_mixture_meV_per_atom": 13}, "structure": {"cell": {"a": 6.855, "b": 10.116, "c": 11.225, "alpha": 106.46, "beta": 98.05, "gamma": 106.12}, "sites": [["Sr", "2i", 0.0304, 0.741, 0.3745], ["Sr", "2i", 0.0922, 0.3862, 0.3776], ["Sr", "2i", 0.1549, 0.863, 0.1252], ["Sr", "2i", 0.2056, 0.5095, 0.1283], ["Sr", "2i", 0.2824, 0.9918, 0.8741], ["Sr", "2i", 0.3409, 0.6419, 0.8713], ["Sr", "2i", 0.4057, 0.1138, 0.6258], ["Sr", "2i", 0.4652, 0.7615, 0.6227], ["Cu", "2i", 0.0672, 0.0658, 0.3766], ["Cu", "2i", 0.1869, 0.1861, 0.1256], ["Cu", "2i", 0.3223, 0.321, 0.8793], ["Cu", "2i", 0.4397, 0.4383, 0.6274], ["O", "1a", 0, 0, 0], ["O", "2i", 0.0478, 0.7373, 0.874], ["O", "2i", 0.1049, 0.4034, 0.8848], ["O", "2i", 0.1149, 0.1154, 0.7452], ["O", "2i", 0.1686, 0.8555, 0.622], ["O", "2i", 0.2054, 0.5158, 0.6256], ["O", "2i", 0.2541, 0.2521, 0.5024], ["O", "2i", 0.3023, 0.9859, 0.3756], ["O", "2i", 0.3253, 0.6392, 0.3726], ["O", "2i", 0.3734, 0.374, 0.2479], ["O", "2i", 0.4188, 0.1064, 0.1256], ["O", "2i", 0.4449, 0.7459, 0.1152]], "relaxed_in": "r²SCAN+U (U = 3 eV on Cu)", "before_relaxation": {"source": "a calculated one from the Materials Project", "space_group": "P-1", "cell": {"a": 6.873, "b": 10.205, "c": 11.375, "alpha": 106.44, "beta": 98.09, "gamma": 105.44}, "sites": [["Sr", "2i", 0.0308, 0.7407, 0.3753], ["Sr", "2i", 0.0944, 0.387, 0.3769], ["Sr", "2i", 0.1557, 0.8644, 0.1245], ["Sr", "2i", 0.2073, 0.5097, 0.1288], ["Sr", "2i", 0.2804, 0.9907, 0.8748], ["Sr", "2i", 0.3414, 0.6407, 0.871], ["Sr", "2i", 0.4054, 0.1146, 0.6255], ["Sr", "2i", 0.4666, 0.7598, 0.6237], ["Cu", "2i", 0.066, 0.0648, 0.3758], ["Cu", "2i", 0.1876, 0.1868, 0.1245], ["Cu", "2i", 0.3207, 0.3201, 0.8795], ["Cu", "2i", 0.4381, 0.437, 0.6266], ["O", "1a", 0, 0, 0], ["O", "2i", 0.0485, 0.7366, 0.875], ["O", "2i", 0.1029, 0.4021, 0.8846], ["O", "2i", 0.1168, 0.1175, 0.7461], ["O", "2i", 0.1668, 0.8564, 0.6222], ["O", "2i", 0.2032, 0.5148, 0.6247], ["O", "2i", 0.2499, 0.2486, 0.4997], ["O", "2i", 0.3005, 0.9871, 0.3761], ["O", "2i", 0.3268, 0.6414, 0.3739], ["O", "2i", 0.3738, 0.3745, 0.2471], ["O", "2i", 0.4202, 0.1062, 0.125], ["O", "2i", 0.4466, 0.7469, 0.1155]]}}, "notes_on_the_results": {"notes": ["The lowest calculated mixture of competing phases rests on the fitted energy of Cu, with which that metal's compounds are usually off by 0.1 eV for each of its atoms, and seldom by over 0.3. Alloys and other metal-rich compounds of Cu are left out in r²SCAN+U, and one of them might lower the mixture.", "Occupations of the d shells' natural orbitals, out of 1 for each spin, with U = 3 eV on Cu: Cu1, majority 1.00 × 3, 0.98, 0.97 and minority 1.00 × 3, 0.96, 0.50; Cu2, majority 1.00 × 3, 0.97 × 2 and minority 1.00 × 3, 0.96, 0.49; Cu3, 1.00 × 3, 0.99, 0.88 in both spins; Cu4, majority 1.00 × 3, 0.98, 0.97 and minority 1.00 × 3, 0.96, 0.50.", "The electrons with a U may settle in several states, and this is the lowest that a search found in this cell.", "Whether the band gap is direct is left open, since the calculated cell is nearly 8 copies of a smaller one, whose bands it folds together."]}, "run_times": {"relaxation_and_ground_state": ["The learned potential PET-MAD, first guess at the structure, which DFT may not use (47 atoms): 14 s on 4 vCPUs (Intel Xeon).", "r²SCAN+U single point, 4 runs (47 atoms, spin-polarised): from 3 s (16 k-points) to 7 s (96 k-points) on one H100 GPU, summing to 21 s.", "r²SCAN+U single point, 51 runs: from 22 s (47 atoms, 36 k-points, light settings) to 6.4 min (94 atoms, 24 k-points, spin-polarised, light settings) on 16 vCPUs, summing to 95 min.", "r²SCAN+U search for the lowest filling of the orbitals (47 atoms, 6 k-points, spin-polarised, light settings): 2.0 min on 4 vCPUs (Intel Xeon 6975P-C).", "r²SCAN+U search for the lowest filling of the orbitals (47 atoms, 6 k-points, spin-polarised, light settings): 34 s on 16 vCPUs (AMD EPYC).", "r²SCAN+U relaxation (47 atoms, 72 k-points, spin-polarised, 6 steps): 10 s on one H100 GPU.", "r²SCAN+U relaxation (47 atoms, 18 k-points, spin-polarised, 5 steps): 89 s on 16 vCPUs (AMD EPYC).", "r²SCAN+U single point with band energies, 2 runs (47 atoms, 72 k-points, spin-polarised): 4.5 min (bands at 61 k-points) and 9.4 min (bands at 87 k-points) on 16 vCPUs (AMD EPYC).", "Together these used 30 vCPU-hours and 31 s of an H100."]}}